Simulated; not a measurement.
{"formula": "CeMgNi2As2", "space_group": "P-3m1", "property": "orbital make-up of the electronic states", "method": {"name": "r²SCAN, with Löwdin's projections of the states", "program": "our DFT code", "known_error": "In our tests on 61 crystals, our DFT code and VASP agreed within 0.05 eV on a centre and 1 point on a share nine times in ten, but another choice of orbitals often changes a share by 10 to 60% of itself, and typically moves a centre by 0.1 eV, or by 0.3 for an early metal's d and 0.7 for a metal's p."}, "notes": ["Our DFT code projects the states on free atoms' orbitals, made orthogonal by Löwdin's method, and our own script averages over energy, so counts and shares are approximate.", "A shell's centre is the mean energy of the middle 80% of its filled states, over all its element's atoms, and its marks are the means around their 10% and 90% points. Its count includes its share of the bonds, so a formally empty shell has one too.", "Energies are from the Fermi level, and states are counted down to −12 eV, or −17 for Ce 5d, As 4s and As 4p. A shell may have gaps between its marks, so its centre is a mean and needn't be a level. Weight in a distant band can pull a mark far out, and the centre too.", "Densities of states are of both spins, and are converged to about 5%, except beside narrow peaks and in dips. Those at the Fermi level are averaged over about 0.1 eV, so beside a steep edge they take in its tail.", "The rest of the states lies in shells that aren't named, such as most elements' outer s, or in no orbital, as between the atoms. Most metals' empty p shells aren't projected on, so their neighbours' counts and shares take in part of that weight.", "The d shell of Ce is wide enough to take in part of the neighbours' states, so its weight in the filled states and at the Fermi level can be too high.", "These states are calculated without spin–orbit coupling, which would split Ce 4f.", "The remaining notes are on the crystal's structure and ground state.", "r²SCAN leaves the 4f electron of trivalent Ce at the Fermi level, which can make an insulator a metal. A partly filled 4f shell has several states in r²SCAN, and a calculation can end in one that is up to 0.1 eV per atom above the lowest.", "r²SCAN can give a metal moments that are too large, or that the real one lacks, and can choose the wrong order."], "values": {"filled_shells": {"Ce 5d": {"electrons_per_atom": 2.4, "centre_eV": null, "lower_mark_eV": null, "upper_mark_eV": -0.6}, "Ce 4f": {"electrons_per_atom": 1.2, "centre_eV": -0.43, "lower_mark_eV": -2.1, "upper_mark_eV": -0.1}, "Ni 3d": {"electrons_per_atom": 9.0, "centre_eV": -1.78, "lower_mark_eV": -3.5, "upper_mark_eV": -0.8}, "As 4s": {"electrons_per_atom": 1.6, "centre_eV": -11.73, "lower_mark_eV": -12.4, "upper_mark_eV": -9.0}, "As 4p": {"electrons_per_atom": 4.0, "centre_eV": -3.96, "lower_mark_eV": -5.9, "upper_mark_eV": -1.1}}, "states_at_the_fermi_level_per_eV_per_atom": 0.65, "mean_states_per_eV_per_atom_in_ranges_from_the_fermi_level": {"−1.5 to 0 eV": 1.01, "−0.3 to 0 eV": 0.79, "0 to 0.3 eV": 0.45, "0 to 1.5 eV": 1.22}, "shares_at_the_fermi_level_percent": {"Ce 4f": 43, "Ni 3d": 28, "As 4p": 14, "Ce 5d": 11, "As 4s": 1, "the rest": 4}, "states_at_the_fermi_level_per_eV_per_atom_of_its_element": {"Ce 5d": 0.42, "Ce 4f": 1.69, "Ni 3d": 0.55, "As 4s": 0.01, "As 4p": 0.27}}, "structure": {"cell": {"a": 4.105, "c": 6.925}, "sites": [["Ce", "1a", 0, 0, 0], ["Mg", "1b", 0, 0, 0.5], ["Ni", "2d", "1/3", "2/3", 0.325], ["As", "2d", "1/3", "2/3", 0.7254]], "relaxed_in": "r²SCAN", "starting_structure": "a calculated one from the Alexandria database"}, "ground_state": {"method": "r²SCAN", "program": "our DFT code", "energy_above_hull_meV_per_atom": 23, "magnetic_order": "antiferromagnetic"}, "notes_on_the_results": {"notes": ["Part of Ce 5d lies far down, among the s bands, which pull its lower mark down to −9.0 eV, and can pull its centre too, which comes out at −2.88 eV, so neither is given as a value.", "Within 1.5 eV of the Fermi level the density of states, per eV and atom and averaged over about 0.1 eV, is highest (3.09) at +1.25 eV. Within 1.5 eV of the Fermi level it is lowest (0.22) at +0.45 eV."]}, "run_times": {"this_property": ["Our DFT code, r²SCAN single point with density of states (12 atoms, 225 k-points, 1,600-point k-mesh for the density of states, spin-polarised): 84 s on 16 vCPUs (AMD EPYC)."]}}